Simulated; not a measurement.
{"material": "amorphous SiO₂/largely crystalline HfO₂ with an oxide layer of 50% U and 50% Zr", "family": "dipole layers between amorphous silica and largely crystalline hafnia", "design": {"dopant": "U", "codopant": "Zr", "share": 50}, "added_cations_1e14_per_cm2": {"U": 3.63, "Zr": 3.63}, "method": "Learned potentials made this structure. NEP89 quenched the two films, and PET-MAD relaxed them, and then, with every mass set to 25 u, melted the middle of the stack at 5000 K, held it at 3200 K for 4.5 ps, cooled it to 1400 K in 9 ps and then to 100 K, and relaxed it. r²SCAN at 500 eV (PAW, Γ point, dipole correction) then relaxed it for up to 12 steps, towards 0.12 eV/Å. Atoms tagged 0 stayed where the potentials put them, and those tagged 2 moved as one body. The undoped stacks' and crystalline oxides' values were calculated beforehand in the DFT code, with the same PAW files. A threshold shift is the vacuum step of a blank, which is the same stack with a layer of HfO₂, less this stack's.", "check_against_measurements": "This method missed its check: for six elements, differences between mean shifts were 0.32 V off, where 0.25 was allowed and predicting no change gives 0.44. That supports a large change's direction, and not its size. The other quantities are unchecked. No measured shift was compared for U. No measured shift was compared for Zr.", "limits": "There is no silicon channel, gate metal or fixed charge, and the layer was put at the interface by hand. The potentials have no explicit long-range electrostatics. PET-MAD's energies favour large dipoles more than r²SCAN's do, so it probably exaggerates differences between layers. The slab's free faces can set its gap. The melt's height is fixed by an assumed volume for each oxide, which the added thickness mostly repeats.", "note": "This is one small glass. Its step scatters from glass to glass by 0.6 to 1.2 V, depending on the layer, so only the mean of many is a prediction. A state's shares are as the DFT code divides it among the atoms, and another division would give other shares.", "zero_of_the_shifts": "The blank only adds HfO₂ to HfO₂, which should shift nothing, yet its vacuum step lies 0.26 ± 0.05 V from that of the stack with no layer, for an unknown cause. So the zero of these shifts is unsure by about that much, and those from the blank were mostly more negative than the measured ones. This layer's mean shift is negative from the blank and positive from the stack with no layer, so the calculation doesn't show which way it moves a threshold.", "threshold_shift_of_all_cells_V": {"mean": -0.184, "standard_error": 0.067, "cells": 123, "mean_from_the_stack_with_no_layer": 0.084}, "r2SCAN": {"vacuum_step_hafnia_less_silica_eV": -2.289, "slab_gap_eV": 1.425, "highest_filled_state_shares": {"Si": 0.01, "O": 0.95, "Hf": 0.01, "Zr": 0.02, "U": 0.0}, "lowest_empty_state_shares": {"Si": 0.0, "O": 0.13, "Hf": 0.01, "Zr": 0.0, "U": 0.86}, "threshold_shift_V": 0.437, "largest_force_left_eV_per_angstrom": 0.495, "dopants": {"U": {"effective_coordination_number": 5.26, "oxygen_bond_angstrom": 2.063, "share_of_its_oxygens_on_Si": 0.29, "share_of_its_oxygens_on_Hf": 0.52}, "Zr": {"effective_coordination_number": 5.61, "oxygen_bond_angstrom": 2.089, "share_of_its_oxygens_on_Si": 0.21, "share_of_its_oxygens_on_Hf": 0.68}}, "Si_O_Si_bridges": 42, "oxygens_on_one_Si": 12, "O_O_bonds": 0}, "structure_from_the_learned_potentials": {"cell_angstrom": [10.5, 10.5, 30.0], "elements": "Si Si Si O O O O O Si O O O O O O O O O Si O Si O O O Si O O O O O Si O Si O O Si Si O Si Si Si O O O Si O O O Si O O Si O Si Si O O O O O O O O Si O O O Si Si O Si Si Hf O O Hf Hf O Hf O O O O O O Hf O Hf O Hf Hf O O Hf Hf O O O O Hf O O Hf O O O O Hf Hf Hf O Hf O O O O O Hf O O O O O Hf O Hf Hf O Hf O O O Hf O Hf O O O O O Hf O O O O O O O O O Zr O Zr U O O O O O O U O O U O O O O O Zr U Zr", "tags": "1010001100100101101101001010101101011000111101100110110100011001010110001221222122211212222212121222111211211122111121211121212211112222212111211111111111111111111111111111", "positions_angstrom": [[6.451, 7.972, 11.081], [5.356, 6.507, 6.033], [5.55, 1.595, 9.381], [4.18, 5.397, 5.872], [1.628, 4.806, 5.8], [1.114, 8.47, 7.967], [4.78, 2.366, 10.585], [7.016, 3.835, 10.973], [8.049, 5.33, 6.245], [6.78, 2.412, 8.698], [9.2, 4.04, 12.33], [6.089, 2.103, 6.181], [2.906, 4.525, 8.096], [3.204, 0.563, 11.472], [0.042, 10.028, 6.168], [8.955, 0.779, 10.287], [6.702, 6.403, 11.228], [6.75, 5.894, 5.44], [3.411, 5.503, 9.293], [9.168, 10.36, 15.69], [1.043, 8.726, 6.375], [5.303, 8.152, 9.981], [2.514, 9.02, 5.816], [9.442, 9.755, 8.501], [10.249, 1.644, 9.722], [4.476, 9.098, 7.719], [7.761, 8.806, 10.612], [7.927, 3.803, 6.753], [2.019, 1.067, 13.811], [8.487, 1.21, 6.95], [8.643, 3.995, 10.817], [0.851, 1.457, 10.853], [0.017, 8.71, 9.125], [10.026, 8.032, 17.15], [3.513, 2.834, 6.159], [3.328, 1.727, 14.579], [8.396, 4.096, 13.77], [0.571, 7.324, 5.714], [4.574, 1.642, 6.532], [4.758, 7.742, 8.553], [3.837, 2.032, 11.868], [7.27, 5.282, 13.723], [6.31, 0.35, 10.09], [4.457, 1.862, 13.362], [0.358, 5.767, 6.153], [9.562, 3.09, 9.822], [0.778, 9.271, 10.45], [5.62, 6.753, 7.616], [9.351, 6.058, 8.679], [2.626, 5.445, 10.71], [8.765, 5.308, 9.931], [4.083, 9.208, 6.138], [4.978, 5.117, 9.642], [3.177, 4.845, 12.141], [9.804, 0.37, 7.372], [9.767, 7.379, 9.465], [4.896, 7.964, 5.414], [0.142, 5.61, 7.774], [4.504, 1.344, 8.137], [7.664, 0.083, 12.435], [4.813, 4.872, 12.192], [0.369, 1.413, 8.077], [4.37, 0.25, 5.714], [5.896, 5.011, 10.998], [9.456, 5.36, 5.418], [2.529, 8.556, 12.986], [3.315, 7.041, 8.719], [6.956, 9.525, 13.448], [7.716, 10.429, 10.808], [8.207, 6.273, 7.565], [3.06, 4.377, 6.473], [7.349, 2.369, 7.162], [6.257, 7.551, 18.965], [9.893, 5.101, 24.53], [6.397, 7.908, 24.585], [8.298, 5.104, 20.207], [1.147, 9.059, 24.154], [9.895, 10.351, 24.531], [8.144, 3.809, 24.159], [5.167, 5.361, 15.589], [1.145, 7.59, 22.764], [1.144, 5.065, 22.572], [2.894, 5.102, 24.526], [2.644, 6.316, 16.432], [4.568, 1.033, 18.938], [2.895, 1.226, 23.056], [6.7, 9.254, 19.955], [8.147, 9.058, 24.159], [6.392, 2.659, 24.586], [6.394, 1.222, 23.061], [1.144, 3.81, 24.154], [8.143, 2.338, 22.772], [9.227, 2.415, 16.974], [2.896, 6.476, 23.056], [9.989, 2.551, 18.8], [4.653, 10.315, 22.573], [5.6, 3.292, 20.432], [2.896, 7.912, 24.581], [4.65, 5.066, 22.574], [4.645, 3.809, 24.156], [2.832, 3.542, 20.664], [3.007, 6.104, 20.843], [8.121, 0.12, 20.458], [8.146, 7.588, 22.77], [7.716, 6.339, 16.335], [6.232, 8.356, 17.239], [8.144, 5.062, 22.576], [10.165, 7.531, 19.038], [2.81, 2.15, 19.198], [6.493, 6.67, 14.89], [4.648, 7.59, 22.768], [9.893, 1.223, 23.059], [9.617, 9.258, 19.998], [10.034, 6.29, 20.863], [9.856, 3.704, 20.593], [8.041, 1.677, 19.195], [8.144, 10.313, 22.576], [3.723, 4.584, 16.489], [6.394, 5.1, 24.533], [1.344, 3.515, 18.688], [6.338, 6.109, 20.844], [9.536, 4.711, 18.444], [1.143, 10.315, 22.572], [6.201, 2.391, 18.384], [9.898, 7.911, 24.582], [4.821, 10.234, 20.441], [4.649, 9.059, 24.157], [1.143, 2.338, 22.765], [1.074, 4.848, 20.309], [4.175, 3.456, 18.176], [6.339, 0.955, 21.049], [7.825, 8.327, 14.189], [6.396, 6.473, 23.06], [4.646, 2.34, 22.766], [9.894, 6.474, 23.058], [6.396, 10.349, 24.535], [2.896, 10.352, 24.524], [1.278, 6.24, 18.845], [2.893, 2.662, 24.58], [7.802, 2.597, 14.074], [0.934, 10.274, 20.436], [2.86, 0.707, 20.838], [9.895, 2.661, 24.583], [1.06, 1.057, 18.885], [1.572, 9.038, 15.415], [6.416, 0.732, 17.134], [6.417, 10.421, 14.681], [5.954, 8.622, 12.499], [9.92, 1.074, 20.968], [1.521, 8.637, 19.509], [2.96, 7.534, 18.473], [3.845, 0.74, 15.722], [7.729, 1.472, 15.695], [1.428, 10.362, 12.163], [7.063, 4.324, 18.79], [10.402, 9.703, 13.16], [4.603, 6.142, 18.558], [2.724, 5.728, 13.427], [3.473, 8.874, 17.211], [6.762, 3.148, 16.579], [2.612, 7.513, 14.634], [4.374, 8.41, 19.763], [3.071, 3.177, 15.3], [4.573, 4.852, 20.345], [9.317, 4.42, 15.062], [2.78, 3.267, 12.054], [4.745, 8.059, 14.903], [8.182, 6.909, 19.184], [0.321, 7.137, 14.494], [5.078, 9.754, 16.276], [9.945, 8.689, 15.172], [8.349, 4.524, 16.823]]}, "structure_after_r2SCAN": {"cell_angstrom": [10.5, 10.5, 30.0], "elements": "Si Si Si O O O O O Si O O O O O O O O O Si O Si O O O Si O O O O O Si O Si O O Si Si O Si Si Si O O O Si O O O Si O O Si O Si Si O O O O O O O O Si O O O Si Si O Si Si Hf O O Hf Hf O Hf O O O O O O Hf O Hf O Hf Hf O O Hf Hf O O O O Hf O O Hf O O O O Hf Hf Hf O Hf O O O O O Hf O O O O O Hf O Hf Hf O Hf O O O Hf O Hf O O O O O Hf O O O O O O O O O Zr O Zr U O O O O O O U O O U O O O O O Zr U Zr", "tags": "1010001100100101101101001010101101011000111101100110110100011001010110001221222122211212222212121222111211211122111121211121212211112222212111211111111111111111111111111111", "positions_angstrom": [[6.477, 7.911, 11.029], [5.356, 6.507, 6.033], [5.568, 1.567, 9.369], [4.18, 5.397, 5.872], [1.628, 4.806, 5.8], [1.114, 8.47, 7.967], [4.812, 2.32, 10.598], [7.044, 3.799, 11.019], [8.049, 5.33, 6.245], [6.78, 2.412, 8.698], [9.244, 4.184, 12.341], [6.089, 2.103, 6.181], [2.906, 4.525, 8.096], [3.251, 0.476, 11.46], [0.042, 10.028, 6.168], [8.98, 0.752, 10.318], [6.716, 6.348, 11.21], [6.75, 5.894, 5.44], [3.43, 5.495, 9.271], [9.136, 10.18, 15.51], [1.043, 8.726, 6.375], [5.317, 8.131, 9.967], [2.514, 9.02, 5.816], [9.442, 9.755, 8.501], [10.271, 1.622, 9.73], [4.476, 9.098, 7.719], [7.783, 8.766, 10.586], [7.927, 3.803, 6.753], [1.944, 0.962, 13.762], [8.487, 1.21, 6.95], [8.666, 4.008, 10.838], [0.905, 1.358, 10.828], [0.017, 8.71, 9.125], [9.765, 7.586, 16.895], [3.513, 2.834, 6.159], [3.256, 1.588, 14.53], [8.488, 4.192, 13.792], [0.571, 7.324, 5.714], [4.574, 1.642, 6.532], [4.758, 7.742, 8.553], [3.843, 1.969, 11.846], [7.321, 5.321, 13.871], [6.341, 0.328, 10.085], [4.417, 1.78, 13.361], [0.358, 5.767, 6.153], [9.623, 3.071, 9.923], [0.803, 9.22, 10.445], [5.62, 6.753, 7.616], [9.351, 6.058, 8.679], [2.628, 5.393, 10.67], [8.735, 5.27, 9.887], [4.083, 9.208, 6.138], [4.995, 5.084, 9.62], [3.165, 4.77, 12.078], [9.804, 0.37, 7.372], [9.775, 7.372, 9.48], [4.896, 7.964, 5.414], [0.142, 5.61, 7.774], [4.504, 1.344, 8.137], [7.696, -0.028, 12.455], [4.799, 4.812, 12.158], [0.369, 1.413, 8.077], [4.37, 0.25, 5.714], [5.9, 4.962, 10.981], [9.456, 5.36, 5.418], [2.559, 8.469, 12.993], [3.315, 7.041, 8.719], [6.917, 9.372, 13.383], [7.735, 10.389, 10.809], [8.207, 6.273, 7.565], [3.06, 4.377, 6.473], [7.349, 2.369, 7.162], [6.287, 6.963, 18.442], [9.856, 4.483, 24.242], [6.359, 7.29, 24.298], [8.267, 4.637, 20.055], [1.109, 8.441, 23.867], [9.858, 9.733, 24.244], [8.107, 3.19, 23.872], [4.883, 5.278, 15.164], [1.108, 6.971, 22.476], [1.106, 4.447, 22.284], [2.856, 4.483, 24.238], [2.545, 6.005, 16.294], [4.506, 0.407, 18.567], [2.858, 0.607, 22.768], [6.65, 8.743, 19.443], [8.11, 8.44, 23.871], [6.354, 2.04, 24.299], [6.357, 0.604, 22.773], [1.107, 3.191, 23.866], [8.105, 1.72, 22.485], [9.126, 2.138, 16.797], [2.858, 5.857, 22.768], [9.928, 1.954, 18.623], [4.616, 9.696, 22.286], [5.506, 2.708, 20.225], [2.858, 7.293, 24.294], [4.613, 4.447, 22.286], [4.608, 3.191, 23.869], [2.781, 2.972, 20.362], [2.992, 5.533, 20.568], [8.079, -0.535, 20.149], [8.108, 6.97, 22.482], [7.086, 5.742, 16.752], [6.234, 7.989, 16.775], [8.107, 4.444, 22.288], [10.102, 6.928, 18.713], [2.756, 1.599, 18.872], [6.361, 6.587, 15.068], [4.61, 6.971, 22.48], [9.855, 0.605, 22.771], [9.611, 8.636, 19.789], [10.037, 5.738, 20.635], [9.793, 3.142, 20.298], [8.044, 1.036, 18.93], [8.107, 9.695, 22.289], [3.771, 4.378, 16.377], [6.357, 4.481, 24.245], [1.254, 2.959, 18.424], [6.264, 5.485, 20.573], [9.556, 4.528, 18.279], [1.106, 9.696, 22.284], [6.191, 1.874, 18.199], [9.861, 7.292, 24.294], [4.799, 9.644, 20.117], [4.611, 8.441, 23.869], [1.105, 1.72, 22.477], [1.019, 4.298, 20.008], [4.159, 2.96, 18.0], [6.3, 0.346, 20.747], [7.75, 8.171, 14.159], [6.359, 5.854, 22.772], [4.608, 1.722, 22.479], [9.857, 5.856, 22.77], [6.358, 9.731, 24.247], [2.859, 9.734, 24.237], [1.314, 5.724, 18.623], [2.856, 2.043, 24.292], [7.955, 2.663, 14.085], [0.885, 9.709, 20.148], [2.829, 0.155, 20.517], [9.858, 2.042, 24.296], [0.981, 0.504, 18.597], [1.457, 8.841, 15.392], [6.5, 0.33, 16.944], [6.284, 10.294, 14.544], [5.914, 8.568, 12.404], [9.88, 0.498, 20.672], [1.449, 8.143, 19.109], [2.915, 7.066, 18.207], [3.75, 0.553, 15.654], [7.664, 1.249, 15.427], [1.466, 10.258, 12.11], [7.19, 3.635, 18.715], [10.387, 9.608, 13.05], [4.548, 5.58, 18.178], [2.625, 5.639, 13.331], [3.458, 8.447, 16.933], [6.617, 2.792, 16.427], [2.636, 7.342, 14.583], [4.386, 7.814, 19.454], [2.964, 2.995, 15.27], [4.518, 4.276, 20.075], [9.398, 4.524, 15.099], [2.775, 3.19, 12.015], [4.699, 7.954, 14.695], [8.107, 6.469, 19.108], [0.317, 6.999, 14.28], [5.006, 9.585, 16.183], [9.926, 8.512, 14.98], [8.34, 4.137, 16.737]]}, "run_times": ["melt and quench of 2 cells with the learned potential PET-MAD, 64 runs (172 atoms): 4,223 to 6,069 s each on 4 vCPUs (AMD EPYC).", "r²SCAN relaxation, 127 runs (172 atoms): 439 to 5,403 s each on 16 vCPUs (AMD EPYC, Intel Xeon).", "HSE06 single point, 4 runs (172 atoms): 706 to 1,193 s each on 16 vCPUs (AMD EPYC, Intel Xeon)."]}